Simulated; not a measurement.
{"material": "amorphous Hf₄₇Zr₄₀Al₁₃ oxynitride with 28% N", "family": "amorphous high-κ oxides", "design": {"base": "Hf", "second": "Zr", "second_percent": 40, "third": "Al", "third_percent": 13, "fourth": null, "fourth_percent": 0, "nitrogen": 28}, "nominal_atomic_percent": {"Al": 4.82, "Hf": 17.42, "N": 17.62, "O": 45.31, "Zr": 14.83}, "method": "One cell of this glass, which learned potentials quenched from the melt and DFT then relaxed. One cell's values scatter about the glass's. Springs kept the hot anions from pairing. So fast a quench leaves more disorder than a real glass has, and the composition may really crystallise or unmix. VASP then calculated the cells in r²SCAN+rVV10 at one k-point, without spin. A cell counts as relaxed if no force is over 0.15 eV/Å. A learned potential proposes how the ions follow a strain or a field, and directions in which it slides are pinned. That can leave one cell's modulus a fifth too high. The moduli are Voigt's averages, an upper bound. Neighbours are counted within 1.32 times the cation's usual distance to its three nearest anions, and their means are over the cations. The mean bond length averages each kind of bond's median. The formation energy is from the elements' crystals and molecules, whose runs had their own cutoff and k-meshes, with no correction. The electrons' responses are plain r²SCAN's. The spectrum is of independent electrons on a finer mesh, with the empty bands raised by HSE06's shift. Tauc's line is fitted where α is 30,000 to 200,000 per cm, and no gap is given where it ends well below the cells' lowest transitions. The index is at 633 nm, from ε∞ in a finite field, with that spectrum's dispersion.", "check_against_measurements": {"summary": "Against measurements on dense films and bulk glasses of oxides and oxynitrides, this method's mean error, and its root-mean-square error in a change, were: density 1% low and 5% (45 cases); Young's modulus 18% low and 21% (29 cases); index 1% high and 3% (34 cases); dielectric constant κ 3% low and 37% (76 cases); Tauc gap 13% low and 23% (31 cases, and 1 with no value). Over amorphous materials of all sorts, they were 1% high and 2% for 50 bond lengths, and 1% high and 13% for 53 coordination numbers. No formation energy or thermal conductivity was compared.", "properties": {"density": {"bar": "met", "least_change_taken_as_resolved": "12%"}, "Young's modulus": {"bar": "missed, with an error in a change of 21% (23% among films), against a bar of 11% and 64% for predicting no change", "least_change_taken_as_resolved": "26%"}, "refractive index": {"bar": "missed, with an error in a change of 4.1% among films, against a bar of 3.5% and 19% for predicting no change", "least_change_taken_as_resolved": "7%"}, "dielectric constant κ": {"bar": "missed, with an error in a change of 37% (45% among films), against a bar of 15% and 90% for predicting no change", "least_change_taken_as_resolved": "57%"}, "Tauc gap": {"bar": "missed, with an error in a change of 23%, against a bar of 9% and 39% for predicting no change", "least_change_taken_as_resolved": "26%"}, "mean bond length": {"bar": "missed, with an error in a change of 2.7% among films, against a bar of 2% and 22% for predicting no change", "least_change_taken_as_resolved": "4%"}, "mean coordination number": {"bar": "missed, with an error in a change of 13% (15% among films), against a bar of 10% and 69% for predicting no change", "least_change_taken_as_resolved": "17%"}}}, "known_limit": "In the comparison with measurements, five of nine films with much La or Zr had a calculated κ of 1.6 to 1.8 times the measured one, though two of LaLuO₃ had a third too little. So a rise in κ that comes from adding either may not be real.", "atoms_in_the_cell": {"Al": 5, "Hf": 17, "N": 17, "O": 44, "Zr": 14}, "density_g_per_cm3": 7.306, "youngs_modulus_gpa": 165.938, "mean_coordination": 5.778, "mean_bond_length_angstrom": 2.106, "formation_energy_ev_per_atom": -3.035, "bulk_modulus_gpa": 130.81, "shear_modulus_gpa": 64.388, "failures": [], "structure_from_the_learned_potential": {"cubic_cell_side_angstrom": 10.717, "positions_angstrom": {"Al": [[4.488, 8.187, 3.965], [8.367, 9.832, 10.25], [0.075, 1.228, 9.808], [2.146, 7.44, 1.558], [1.122, 0.202, 7.331]], "Hf": [[7.386, 6.33, 4.892], [5.554, 10.395, 8.704], [5.063, 0.249, 1.557], [1.896, 3.179, 5.956], [7.497, 5.437, 10.568], [9.889, 4.327, 9.014], [4.704, 5.527, 1.616], [10.462, 6.05, 6.425], [6.587, 2.374, 10.164], [0.06, 7.692, 9.445], [7.545, 8.265, 2.236], [10.64, 2.049, 3.444], [7.598, 7.444, 7.86], [5.073, 7.813, 10.274], [8.52, 10.657, 7.371], [3.509, 2.149, 8.896], [2.16, 5.192, 8.636]], "N": [[1.44, 9.413, 8.329], [8.082, 3.716, 9.713], [6.188, 6.373, 9.175], [1.027, 6.866, 7.878], [0.721, 0.21, 3.067], [4.114, 8.877, 8.773], [1.103, 5.958, 2.184], [8.565, 1.917, 3.532], [7.475, 1.205, 6.082], [0.602, 5.572, 10.105], [8.197, 4.513, 4.273], [9.78, 0.192, 0.178], [4.747, 0.896, 10.254], [8.757, 7.114, 6.201], [3.025, 4.665, 4.902], [1.236, 8.53, 0.294], [4.659, 0.966, 7.537]], "O": [[6.282, 6.939, 1.205], [3.646, 6.345, 7.917], [8.699, 7.012, 3.319], [3.242, 4.196, 1.885], [5.534, 4.755, 3.292], [6.907, 9.317, 7.423], [4.073, 9.261, 0.852], [1.995, 1.717, 7.428], [3.512, 6.642, 0.301], [0.289, 5.169, 4.698], [3.472, 7.769, 5.34], [1.836, 2.532, 3.897], [10.527, 2.504, 5.461], [8.382, 4.914, 1.619], [1.32, 8.403, 3.007], [7.504, 0.636, 9.174], [8.975, 6.363, 9.222], [10.273, 0.807, 8.071], [6.223, 6.483, 6.542], [6.217, 7.747, 3.902], [0.825, 4.288, 7.425], [6.708, 10.091, 2.584], [5.302, 3.366, 9.004], [10.637, 3.509, 2.101], [9.132, 4.47, 7.084], [6.381, 3.783, 6.465], [0.099, 2.944, 10.105], [6.603, 1.781, 1.37], [2.731, 3.783, 10.003], [3.605, 1.856, 5.22], [0.879, 7.548, 5.445], [6.009, 4.221, 0.732], [8.93, 8.428, 0.724], [3.639, 7.042, 2.81], [9.055, 8.955, 8.769], [9.334, 10.124, 5.608], [3.446, 3.794, 7.439], [9.162, 9.509, 3.162], [3.693, 1.419, 2.399], [1.527, 10.336, 5.649], [5.833, 2.292, 3.974], [6.621, 9.236, 10.411], [4.182, 9.87, 3.578], [1.88, 0.992, 9.963]], "Zr": [[8.526, 3.121, 5.708], [5.522, 2.021, 6.092], [3.908, 3.298, 3.615], [7.861, 0.23, 4.16], [9.925, 5.374, 2.896], [1.363, 4.248, 0.794], [10.575, 9.668, 1.517], [0.152, 9.219, 4.512], [2.661, 0.439, 3.93], [7.128, 3.421, 2.691], [2.625, 9.834, 10.035], [2.663, 8.075, 7.241], [2.099, 6.308, 4.19], [5.268, 5.042, 7.709]]}}, "structure_relaxed_by_dft": {"cubic_cell_side_angstrom": 10.699, "positions_angstrom": {"Al": [[4.496, 8.18, 3.952], [8.344, 9.813, 10.239], [0.077, 1.238, 9.797], [2.176, 7.46, 1.564], [1.103, 0.218, 7.311]], "Hf": [[7.369, 6.297, 4.872], [5.547, 10.376, 8.665], [5.058, 0.244, 1.561], [1.878, 3.173, 5.947], [7.478, 5.433, 10.548], [9.85, 4.322, 8.989], [4.694, 5.5, 1.605], [10.451, 6.034, 6.403], [6.554, 2.372, 10.15], [0.055, 7.692, 9.438], [7.533, 8.237, 2.23], [10.614, 2.056, 3.451], [7.576, 7.422, 7.836], [5.054, 7.801, 10.262], [8.51, 10.627, 7.375], [3.483, 2.163, 8.896], [2.16, 5.205, 8.606]], "N": [[1.42, 9.425, 8.331], [8.052, 3.703, 9.686], [6.17, 6.364, 9.155], [1.033, 6.876, 7.853], [0.682, 0.202, 3.091], [4.091, 8.871, 8.773], [1.117, 5.98, 2.186], [8.542, 1.906, 3.55], [7.441, 1.178, 6.082], [0.585, 5.591, 10.086], [8.209, 4.492, 4.251], [9.778, 0.173, 0.176], [4.727, 0.896, 10.235], [8.744, 7.102, 6.175], [3.046, 4.65, 4.908], [1.243, 8.513, 0.299], [4.62, 0.966, 7.533]], "O": [[6.282, 6.901, 1.19], [3.644, 6.365, 7.896], [8.681, 6.973, 3.306], [3.232, 4.175, 1.884], [5.542, 4.744, 3.276], [6.888, 9.295, 7.399], [4.049, 9.236, 0.866], [1.974, 1.729, 7.426], [3.5, 6.62, 0.299], [0.314, 5.155, 4.679], [3.477, 7.771, 5.32], [1.833, 2.508, 3.895], [10.51, 2.497, 5.468], [8.372, 4.89, 1.607], [1.417, 8.438, 3.025], [7.498, 0.624, 9.172], [8.948, 6.343, 9.193], [10.246, 0.825, 8.067], [6.212, 6.464, 6.522], [6.221, 7.742, 3.893], [0.815, 4.308, 7.397], [6.709, 10.066, 2.556], [5.277, 3.369, 8.979], [10.631, 3.507, 2.092], [9.107, 4.457, 7.064], [6.379, 3.776, 6.44], [0.097, 2.954, 10.084], [6.594, 1.756, 1.371], [2.726, 3.803, 9.986], [3.589, 1.83, 5.21], [0.879, 7.525, 5.425], [6.002, 4.19, 0.718], [8.923, 8.398, 0.712], [3.676, 7.029, 2.798], [9.026, 8.934, 8.752], [9.345, 10.125, 5.616], [3.412, 3.807, 7.432], [9.133, 9.45, 3.173], [3.672, 1.402, 2.391], [1.542, 10.298, 5.657], [5.825, 2.285, 3.973], [6.603, 9.218, 10.404], [4.221, 9.868, 3.569], [1.876, 1.018, 9.973]], "Zr": [[8.497, 3.1, 5.702], [5.501, 2.012, 6.087], [3.897, 3.282, 3.609], [7.839, 0.208, 4.157], [9.915, 5.359, 2.886], [1.357, 4.26, 0.777], [10.55, 9.637, 1.525], [0.148, 9.195, 4.521], [2.66, 0.412, 3.919], [7.12, 3.408, 2.671], [2.61, 9.837, 10.017], [2.656, 8.099, 7.216], [2.118, 6.301, 4.174], [5.251, 5.042, 7.691]]}}, "run_times": ["melt and quench on the learned potential PET-MAD-S 1.6 (with VASP's single points, to correct its pressure), 6 runs (97 to 105 atoms): 6,591 to 9,249 s each on 4 vCPUs (AMD EPYC).", "r²SCAN+rVV10 relaxation in VASP, 6 runs (97 to 105 atoms): 245 to 802 s each on 16 vCPUs (AMD EPYC, Intel Xeon).", "r²SCAN response to a field in VASP, 4 runs (97 to 100 atoms): 1,954 to 2,333 s each on 16 vCPUs (AMD EPYC).", "r²SCAN+rVV10 force constants in VASP, 4 runs (97 to 100 atoms): 420 to 1,228 s each on 16 vCPUs (AMD EPYC, Intel Xeon).", "r²SCAN+rVV10 elastic constants in VASP, 5 runs (97 to 105 atoms): 686 to 2,746 s each on 16 vCPUs (AMD EPYC, Intel Xeon).", "HSE06 levels in VASP, 4 runs (97 to 100 atoms): 179 to 328 s each on 16 vCPUs (AMD EPYC, Intel Xeon).", "r²SCAN optical spectrum in VASP, 4 runs (97 to 100 atoms): 435 to 970 s each on 16 vCPUs (AMD EPYC, Intel Xeon).", "r²SCAN+rVV10 elastic constants in VASP, with no result: 997 s on 16 vCPUs (Intel Xeon)."]}